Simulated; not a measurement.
{"formula": "C20H26N4O6", "space_group": "P-1", "property": "Bader charges", "method": {"name": "r²SCAN+rVV10, with Bader's analysis of the density", "program": "our DFT code", "known_error": "In our tests on over 100 crystals, our DFT code's and VASP's mean charges of an element differed by 0.01 e in the median, and by about 0.3 e at most, in perchlorates, where our DFT code's match a calculation with all the electrons."}, "notes": ["Sites are numbered by element in the order of the structure's list, and are given only where an element's atoms differ by 0.05 e or more.", "A Bader charge is not an oxidation state: in a salt it's usually smaller, and in an alloy it also counts how the atoms share the space.", "Our own script averages the atoms' charges, and gives any maximum of the density on a bond between two like atoms of a non-metal or metalloid to those atoms.", "The remaining notes are on the crystal's structure and ground state.", "In a crystal of molecules, the gap in r²SCAN+rVV10 was typically 35 to 45% narrower than by G₀W₀ in our tests."], "values": {"mean_charges_e": {"C": 0.43, "H": 0.16, "O": -1.25, "N": -1.34}, "charges_of_unlike_sites_e": {"C1": 1.66, "C2": 0.0, "C3": 0.0, "C4": -0.03, "C5": 0.03, "C6": 0.54, "C7": -0.02, "C8": 0.03, "C9": 0.58, "C10": 1.54, "H1": 0.03, "H2": 0.1, "H3": 0.07, "H4": 0.49, "H5": 0.0, "H6": 0.63, "H7": 0.5, "H8": 0.04, "H9": 0.01, "H10": 0.13, "H11": 0.12, "H12": 0.01, "H13": -0.01}, "mean_basin_volumes_Å3": {"C": 8.5, "H": 5.3, "O": 17.5, "N": 15.2}}, "structure": {"cell": {"a": 5.017, "b": 5.311, "c": 18.057, "alpha": 95.81, "beta": 97.57, "gamma": 91.71}, "sites": [["C", "2i", 0.0453, 0.133, 0.348], ["C", "2i", 0.1183, 0.8466, 0.5878], ["C", "2i", 0.1441, 0.2952, 0.8184], ["C", "2i", 0.1803, 0.1299, 0.8731], ["C", "2i", 0.2904, 0.6183, 0.5798], ["C", "2i", 0.31, 0.2811, 0.7625], ["C", "2i", 0.3825, 0.9557, 0.8706], ["C", "2i", 0.414, 0.6128, 0.5069], ["C", "2i", 0.4638, 0.0475, 0.1883], ["C", "2i", 0.443, 0.7755, 0.9276], ["H", "2i", -0.0233, 0.8531, 0.5365], ["H", "2i", -0.0098, 0.4338, 0.818], ["H", "2i", 0.0557, 0.1391, 0.918], ["H", "2i", 0.0534, 0.7573, 0.9508], ["H", "2i", 0.1672, 0.4447, 0.5802], ["H", "2i", 0.3149, 0.9236, 0.3076], ["H", "2i", 0.2829, 0.5833, 0.0038], ["H", "2i", 0.2441, 1.0217, 0.5931], ["H", "2i", 0.2545, 0.6157, 0.4593], ["H", "2i", 0.2854, 0.4086, 0.7191], ["H", "2i", 0.3083, 0.1831, 0.1942], ["H", "2i", 0.4495, 0.6238, 0.6278], ["H", "2i", 0.465, 0.2111, 0.4921], ["O", "2i", 0.032, 0.2728, 0.2981], ["O", "2i", 0.2071, 0.9409, 0.3523], ["O", "2i", 0.3307, 0.3164, 0.0627], ["N", "2i", 0.2481, 0.7196, 0.9678], ["N", "2i", 0.4994, 0.8889, 0.2409]], "relaxed_in": "r²SCAN+rVV10", "starting_structure": "a measured one from the Crystallography Open Database"}, "ground_state": {"method": "r²SCAN+rVV10", "program": "our DFT code", "energy_above_hull_meV_per_atom": 139, "magnetic_order": "none"}, "notes_on_the_results": {"notes": ["The remaining notes are on the crystal's structure and ground state.", "Its volume ends 7% smaller than in the measured structure from which it began. The calculation leaves out thermal and zero-point expansion."]}, "run_times": {"this_property": ["Our DFT code, r²SCAN+rVV10 single point with Bader charges (56 atoms, 98 k-points): 1.9 min on 16 vCPUs (Intel Xeon)."]}}